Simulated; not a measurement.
{"formula": "K2ZnSn2Se6", "space_group": "P4/ncc", "property": "formation and cohesive energy", "units": {"formation energy": "eV per atom", "cohesive energy": "eV per atom"}, "notes": ["The measured volume is a single paper's, mostly at room temperature, and other papers' can differ from it by 1 or 2%.", "These energies are for 0 K, without zero-point motion, and without spin–orbit coupling unless their method names it.", "The starting structure is a measured one from the Crystallography Open Database, with 44 atoms in the primitive cell.", "A method without structure_from relaxed the crystal itself. Its time sums all of its runs on this crystal, with any search of magnetic orders. A method with structure_from starts from that ground state, whose runs its time leaves out, and so does one with relaxed_again_from, which then relaxes the crystal by its own method. Runs on elements and free atoms, which many crystals share, are mostly left out too. Machines differ, so like runs' times can differ severalfold. K-points are counted before symmetry."], "calculated": {"the local density approximation": [{"method": "LDA", "program": "our DFT code", "notes": ["Its PAW files were made for PBE, and in tests two programs' LDA formation energies typically differed by 0.01 eV per atom, and by 0.02 in oxides."], "values": {"formation energy": -0.691}, "volume_above_measured_percent": -6.8, "vCPU_hours": 0.62, "longest_run": "Our DFT code, LDA single point (44 atoms, 8 k-points, spin-polarised): 66 s on 4 vCPUs (AMD EPYC)"}], "GGAs": [{"method": "AM05", "program": "VASP 6.6.1", "values": {"formation energy": -0.713}, "volume_above_measured_percent": 5.3}, {"method": "BLYP", "program": "our DFT code", "caution": "Some of these results are doubtful; see the notes after them.", "values": {"formation energy": -0.751}, "volume_above_measured_percent": 21.5, "vCPU_hours": 0.97, "longest_run": "Our DFT code, BLYP single point (44 atoms, 8 k-points, spin-polarised): 71 s on 4 vCPUs (AMD EPYC)", "notes_on_the_results": {"notes": ["Its relaxation moved far from the starting structure, so its bonding may differ from the real crystal's."]}}, {"method": "PBE", "program": "VASP 6.6.1", "values": {"formation energy": -0.732}, "volume_above_measured_percent": 9.4}, {"method": "PBE", "program": "our DFT code", "values": {"formation energy": -0.733}, "volume_above_measured_percent": 9.5, "vCPU_hours": 0.86, "longest_run": "Our DFT code, PBE single point (44 atoms, 8 k-points, spin-polarised): 72 s on 4 vCPUs (AMD EPYC)"}, {"method": "PBEsol", "program": "our DFT code", "values": {"formation energy": -0.696}, "volume_above_measured_percent": -0.4, "vCPU_hours": 0.64, "longest_run": "Our DFT code, PBEsol single point (44 atoms, 8 k-points, spin-polarised): 71 s on 4 vCPUs (AMD EPYC)"}, {"method": "PBEsol", "program": "VASP 6.6.1", "values": {"formation energy": -0.694}, "volume_above_measured_percent": -0.4}, {"method": "revPBE", "program": "our DFT code", "caution": "Some of these results are doubtful; see the notes after them.", "values": {"formation energy": -0.719}, "volume_above_measured_percent": 20.2, "vCPU_hours": 0.67, "longest_run": "Our DFT code, revPBE single point (44 atoms, 8 k-points, spin-polarised): 72 s on 4 vCPUs (AMD EPYC)", "notes_on_the_results": {"notes": ["Its relaxation moved far from the starting structure, so its bonding may differ from the real crystal's."]}}, {"method": "RPBE", "program": "our DFT code", "caution": "Some of these results are doubtful; see the notes after them.", "values": {"formation energy": -0.718}, "volume_above_measured_percent": 22.8, "vCPU_hours": 0.9, "longest_run": "Our DFT code, RPBE single point (44 atoms, 8 k-points, spin-polarised): 71 s on 4 vCPUs (AMD EPYC)", "notes_on_the_results": {"notes": ["Its relaxation moved far from the starting structure, so its bonding may differ from the real crystal's."]}}], "GGAs with dispersion forces": [{"method": "BEEF-vdW", "program": "VASP 6.6.1", "values": {"formation energy": -0.754}, "volume_above_measured_percent": 10.8}, {"method": "optB86b-vdW", "program": "VASP 6.6.1", "values": {"formation energy": -0.725}, "volume_above_measured_percent": 0.5}, {"method": "optB88-vdW", "program": "VASP 6.6.1", "values": {"formation energy": -0.749}, "volume_above_measured_percent": 2.3}, {"method": "PBE+D3", "program": "our DFT code", "values": {"formation energy": -0.712}, "volume_above_measured_percent": -0.9, "vCPU_hours": 0.58, "longest_run": "Our DFT code, PBE+D3 single point (44 atoms, 8 k-points, spin-polarised): 71 s on 4 vCPUs (AMD EPYC)"}, {"method": "rev-vdW-DF2", "program": "VASP 6.6.1", "values": {"formation energy": -0.717}, "volume_above_measured_percent": 0.9}, {"method": "revPBE+D3", "program": "our DFT code", "values": {"formation energy": -0.698}, "volume_above_measured_percent": -2.7, "vCPU_hours": 0.71, "longest_run": "Our DFT code, revPBE+D3 single point (44 atoms, 8 k-points, spin-polarised): 72 s on 4 vCPUs (AMD EPYC)"}, {"method": "rVV10", "program": "VASP 6.6.1", "values": {"formation energy": -0.704}, "volume_above_measured_percent": 3.2}, {"method": "vdW-DF-cx", "program": "VASP 6.6.1", "values": {"formation energy": -0.703}, "volume_above_measured_percent": -0.4}, {"method": "vdW-DF2", "program": "VASP 6.6.1", "values": {"formation energy": -0.743}, "volume_above_measured_percent": 13.0}, {"method": "vdW-DF3-opt2", "program": "VASP 6.6.1", "values": {"formation energy": -0.709}, "volume_above_measured_percent": -0.3}], "meta-GGAs": [{"method": "LAK", "program": "VASP 6.6.1", "values": {"formation energy": -0.844}, "volume_above_measured_percent": 6.5}, {"method": "MS2", "program": "VASP 6.6.1", "values": {"formation energy": -0.761}, "volume_above_measured_percent": 3.5}, {"method": "r²SCAN", "program": "our DFT code", "values": {"formation energy": -0.867, "cohesive energy": 3.13}, "volume_above_measured_percent": 4.2, "vCPU_hours": 1.1, "longest_run": "Our DFT code, r²SCAN single point with band energies (44 atoms, 8 k-points, bands at 34 k-points): 66 s on 16 vCPUs (AMD EPYC)"}, {"method": "r²SCAN", "program": "VASP 6.6.1", "values": {"formation energy": -0.867, "cohesive energy": 3.12}, "volume_above_measured_percent": 4.1}, {"method": "r²SCAN+D3", "program": "our DFT code", "values": {"formation energy": -0.867}, "volume_above_measured_percent": 0.0, "vCPU_hours": 0.97, "longest_run": "Our DFT code, r²SCAN+D3 single point with band energies (44 atoms, 8 k-points, bands at 34 k-points): 55 s on 16 vCPUs (Intel Xeon)"}, {"method": "r²SCAN+D4", "program": "our DFT code", "values": {"formation energy": -0.854}, "volume_above_measured_percent": 1.4, "vCPU_hours": 0.98, "longest_run": "Our DFT code, r²SCAN+D4 single point with band energies (44 atoms, 8 k-points, bands at 47 k-points): 85 s on 16 vCPUs (AMD EPYC)"}, {"method": "r²SCAN+rVV10", "program": "our DFT code", "values": {"formation energy": -0.858, "cohesive energy": 3.28}, "volume_above_measured_percent": -0.1, "vCPU_hours": 0.91, "longest_run": "Our DFT code, r²SCAN+rVV10 single point (44 atoms, 8 k-points, spin-polarised): 43 s on 16 vCPUs (AMD EPYC)"}, {"method": "SCAN", "program": "VASP 6.6.1", "values": {"formation energy": -0.811}, "volume_above_measured_percent": 2.6}, {"method": "r²SCAN+rVV10, corrected for spin–orbit coupling", "program": "our DFT code", "structure_from": "r²SCAN+rVV10", "spin_orbit_shift_from": {"formation energy": "r²SCAN+rVV10+SOC in our DFT code"}, "values": {"formation energy": -0.856}, "vCPU_hours": 1.0, "longest_run": "Our DFT code, r²SCAN+rVV10+SOC single point with band energies (44 atoms, 9 k-points, bands at 11 k-points): 2.4 min on 16 vCPUs (Intel Xeon)"}, {"method": "r²SCAN, corrected for spin–orbit coupling", "program": "our DFT code", "structure_from": "r²SCAN", "spin_orbit_shift_from": {"formation energy": "r²SCAN+SOC in our DFT code"}, "values": {"formation energy": -0.865}, "vCPU_hours": 0.63, "longest_run": "Our DFT code, r²SCAN+SOC single point with band energies (44 atoms, 9 k-points, bands at 12 k-points): 71 s on 16 vCPUs (AMD EPYC)"}], "hybrid functionals": [{"method": "B3LYP", "program": "our DFT code", "values": {"formation energy": -0.848}, "volume_above_measured_percent": 16.1, "vCPU_hours": 3.3, "longest_run": "Our DFT code, B3LYP relaxation (44 atoms, 4 k-points, 7 steps): 2.1 min on 32 vCPUs (Intel Xeon)"}, {"method": "HSE06", "program": "our DFT code", "values": {"formation energy": -0.833}, "volume_above_measured_percent": 7.2, "vCPU_hours": 3.4, "longest_run": "Our DFT code, HSE06 single point with band energies (44 atoms, 4 k-points, bands at 2 k-points): 97 s on 32 vCPUs (AMD EPYC)"}, {"method": "HSE06", "program": "VASP 6.6.1", "values": {"formation energy": -0.836}, "volume_above_measured_percent": 7.3}, {"method": "HSE06+D3", "program": "our DFT code", "values": {"formation energy": -0.847}, "volume_above_measured_percent": -4.8, "vCPU_hours": 2.4, "longest_run": "Our DFT code, r²SCAN+rVV10 single point with band energies (44 atoms, 8 k-points, bands at 15 k-points): 74 s on 16 vCPUs (AMD EPYC)"}, {"method": "HSEsol", "program": "our DFT code", "values": {"formation energy": -0.825}, "volume_above_measured_percent": 0.3, "vCPU_hours": 14, "longest_run": "Our DFT code, HSEsol relaxation (44 atoms, 4 k-points, 6 steps): 20 min on 32 vCPUs (AMD EPYC)"}, {"method": "PBE0", "program": "our DFT code", "values": {"formation energy": -0.843}, "volume_above_measured_percent": 6.8, "vCPU_hours": 2.9, "longest_run": "Our DFT code, PBE0 relaxation (44 atoms, 4 k-points, 6 steps): 2.2 min on 32 vCPUs (Intel Xeon)"}, {"method": "r²SCAN0", "program": "our DFT code", "values": {"formation energy": -0.926}, "volume_above_measured_percent": 3.5, "vCPU_hours": 2.7, "longest_run": "Our DFT code, r²SCAN0 relaxation (44 atoms, 4 k-points, 5 steps): 98 s on 32 vCPUs (AMD EPYC)"}, {"method": "r²SCANh", "program": "our DFT code", "values": {"formation energy": -0.893}, "volume_above_measured_percent": 4.0, "vCPU_hours": 3.0, "longest_run": "Our DFT code, r²SCAN single point with band energies (44 atoms, 8 k-points, bands at 47 k-points): 91 s on 16 vCPUs (Intel Xeon)"}, {"method": "HSE06, corrected for spin–orbit coupling", "program": "our DFT code", "structure_from": "HSE06", "spin_orbit_shift_from": {"formation energy": "r²SCAN+SOC in our DFT code"}, "values": {"formation energy": -0.83}, "vCPU_hours": 5.1, "longest_run": "Our DFT code, HSE06+SOC single point with band energies (44 atoms, 4 k-points, bands at 1 k-point): 7.9 min on 32 vCPUs (AMD EPYC)"}]}, "without_a_value": [{"methods": ["r²SCAN in ABINIT"], "why": "It gave no result. Our own script stopped ABINIT's run of band energies, because its log had been silent for 30 minutes. But ABINIT logs only the first k-point of such a run, so it was probably still working. That is listed as an error, though the stop was ours."}, {"methods": ["revTPSS in VASP"], "why": "Our set-up doesn't run it."}, {"methods": ["r²SCAN-L in VASP"], "why": "Our set-up doesn't run it."}, {"methods": ["OFR2 in VASP"], "why": "Our set-up doesn't run it."}]}